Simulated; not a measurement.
{"material": "amorphous SiO₂/largely crystalline HfO₂ with an oxide layer of Ca", "family": "dipole layers between amorphous silica and largely crystalline hafnia", "design": {"dopant": "Ca", "codopant": null, "share": 50}, "added_cations_1e14_per_cm2": {"Ca": 7.26}, "method": "Learned potentials made this structure. NEP89 quenched the two films, and PET-MAD relaxed them, and then, with every mass set to 25 u, melted the middle of the stack at 5000 K, held it at 3200 K for 4.5 ps, cooled it to 1400 K in 9 ps and then to 100 K, and relaxed it. r²SCAN at 500 eV (PAW, Γ point, dipole correction) then relaxed it for up to 12 steps, towards 0.12 eV/Å. Atoms tagged 0 stayed where the potentials put them, and those tagged 2 moved as one body. The undoped stacks' and crystalline oxides' values were calculated beforehand in the DFT code, with the same PAW files. A threshold shift is the vacuum step of a blank, which is the same stack with a layer of HfO₂, less this stack's.", "check_against_measurements": "This method missed its check: for six elements, differences between mean shifts were 0.32 V off, where 0.25 was allowed and predicting no change gives 0.44. That supports a large change's direction, and not its size. The other quantities are unchecked. No measured shift was compared for Ca.", "limits": "There is no silicon channel, gate metal or fixed charge, and the layer was put at the interface by hand. The potentials have no explicit long-range electrostatics. PET-MAD's energies favour large dipoles more than r²SCAN's do, so it probably exaggerates differences between layers. The slab's free faces can set its gap. The melt's height is fixed by an assumed volume for each oxide, which the added thickness mostly repeats.", "note": "This is one small glass. Its step scatters from glass to glass by 0.6 to 1.2 V, depending on the layer, so only the mean of many is a prediction. A state's shares are as the DFT code divides it among the atoms, and another division would give other shares.", "zero_of_the_shifts": "The blank only adds HfO₂ to HfO₂, which should shift nothing, yet its vacuum step lies 0.26 ± 0.05 V from that of the stack with no layer, for an unknown cause. So the zero of these shifts is unsure by about that much, and those from the blank were mostly more negative than the measured ones.", "threshold_shift_of_all_cells_V": {"mean": -0.842, "standard_error": 0.079, "cells": 128, "mean_from_the_stack_with_no_layer": -0.578}, "r2SCAN": {"vacuum_step_hafnia_less_silica_eV": -1.01, "slab_gap_eV": 4.388, "highest_filled_state_shares": {"O": 0.95, "Si": 0.02, "Hf": 0.01, "Ca": 0.02}, "lowest_empty_state_shares": {"O": 0.42, "Si": 0.0, "Hf": 0.56, "Ca": 0.01}, "threshold_shift_V": -0.917, "largest_force_left_eV_per_angstrom": 0.062, "dopants": {"Ca": {"effective_coordination_number": 4.69, "oxygen_bond_angstrom": 2.348, "share_of_its_oxygens_on_Si": 0.68, "share_of_its_oxygens_on_Hf": 0.64}}, "Si_O_Si_bridges": 38, "oxygens_on_one_Si": 20, "O_O_bonds": 0}, "structure_from_the_learned_potentials": {"cell_angstrom": [10.5, 10.5, 29.0], "elements": "O O O O Si O O Si Si Si O O Si O O O O Si Si O O O O O Si Si O Si O O O O O Si Si Si O Si Si Si Si O O O O O O Si O O O O O O O O O O Si Si Si O O Si O O Si O O O Si O O O O O Hf O O Hf O O O O Hf O O O O O O O Hf O Hf O Hf O O Hf O O Hf Hf Hf Hf O Hf Hf O O Hf O O Hf O O O O O O Hf Hf O Hf O O O O O Hf Hf Hf O O Hf O Hf O O Hf O O O Ca Ca O Ca Ca O O Ca Ca O Ca O O Ca O O", "tags": "1011010000011000100100010110010101111111100011011001010111101110100100012111122221221221111122111222111211122112121221212111211212122222122112221111111111111111", "positions_angstrom": [[2.799, 7.243, 10.292], [8.428, 9.501, 7.621], [1.169, 2.72, 9.882], [1.173, 0.071, 14.623], [6.46, 1.243, 6.145], [7.738, 7.505, 12.447], [7.334, 5.438, 5.862], [0.918, 10.482, 6.659], [5.293, 10.36, 8.389], [8.407, 6.592, 6.32], [3.147, 2.494, 6.228], [0.133, 3.51, 12.312], [6.943, 7.219, 11.088], [2.041, 4.934, 6.198], [6.105, 4.55, 8.111], [6.341, 0.931, 7.737], [5.103, 10.446, 10.004], [0.314, 2.493, 8.472], [7.405, 8.448, 8.317], [1.672, 10.196, 10.298], [0.814, 1.424, 7.381], [8.409, 8.034, 5.49], [5.873, 8.886, 7.928], [4.408, 5.296, 10.175], [0.693, 5.272, 7.066], [6.125, 0.589, 11.18], [7.988, 3.447, 11.765], [3.574, 0.929, 6.273], [9.287, 2.164, 8.865], [5.812, 3.308, 10.218], [3.861, 0.274, 7.749], [5.14, 1.58, 11.975], [2.281, 0.068, 5.761], [0.589, 9.422, 9.487], [2.676, 9.88, 14.634], [9.061, 5.995, 16.083], [3.463, 5.999, 12.596], [1.358, 6.636, 9.833], [8.933, 1.073, 10.058], [9.214, 2.718, 12.506], [7.452, 9.675, 16.056], [7.872, 6.982, 7.812], [10.147, 10.115, 5.71], [5.003, 0.852, 5.475], [6.738, 10.174, 12.352], [0.322, 7.876, 10.018], [0.218, 3.897, 7.73], [6.652, 4.239, 11.319], [8.745, 9.604, 15.044], [9.927, 5.966, 6.295], [1.153, 6.205, 8.293], [5.319, 7.425, 11.373], [7.592, 0.254, 5.484], [2.202, 8.443, 15.341], [3.555, 4.084, 8.238], [7.348, 1.019, 10.191], [10.286, 0.763, 16.596], [7.135, 5.65, 10.65], [1.308, 3.741, 11.194], [6.264, 4.364, 6.48], [3.98, 6.515, 11.143], [9.622, 10.138, 9.794], [1.13, 5.28, 10.718], [4.898, 4.13, 9.152], [9.44, 1.335, 11.626], [6.743, 2.852, 6.03], [3.355, 4.049, 6.613], [2.675, 3.319, 11.991], [0.94, 9.397, 7.863], [4.732, 4.597, 5.924], [8.635, 9.6, 6.012], [7.423, 8.282, 9.936], [4.571, 9.571, 21.71], [5.718, 2.954, 17.345], [7.9, 5.476, 15.133], [3.394, 9.961, 13.212], [9.795, 4.517, 18.338], [7.34, 0.825, 23.47], [2.042, 9.569, 21.504], [0.8, 2.572, 23.092], [7.339, 7.827, 23.481], [1.03, 9.047, 17.823], [7.339, 4.32, 23.476], [4.896, 4.325, 23.518], [4.768, 0.926, 17.262], [4.896, 7.819, 23.521], [4.575, 2.574, 21.705], [8.405, 7.906, 19.931], [10.175, 4.754, 16.291], [10.04, 7.275, 15.79], [3.115, 4.197, 19.86], [2.493, 4.002, 15.047], [6.044, 2.572, 23.098], [9.818, 9.571, 21.713], [4.108, 4.032, 16.419], [6.017, 4.663, 19.28], [6.835, 2.852, 19.163], [4.898, 0.824, 23.521], [7.291, 6.08, 21.521], [6.043, 9.571, 23.102], [0.953, 0.71, 19.406], [3.108, 7.807, 19.808], [0.204, 9.32, 16.03], [0.794, 6.072, 23.094], [2.261, 2.379, 19.364], [2.337, 9.633, 19.229], [0.5, 2.94, 18.459], [3.456, 7.822, 21.99], [6.039, 6.073, 23.102], [0.593, 5.859, 18.896], [8.511, 4.413, 19.883], [8.704, 7.823, 22.003], [5.81, 4.558, 12.669], [7.289, 9.573, 21.517], [7.215, 6.267, 19.384], [4.573, 6.074, 21.702], [10.152, 4.326, 23.523], [6.075, 0.846, 18.913], [2.093, 7.825, 23.468], [3.921, 9.733, 17.985], [9.82, 6.075, 21.709], [2.448, 5.988, 19.314], [7.2, 9.526, 19.376], [3.406, 0.845, 19.905], [3.459, 4.323, 21.986], [8.408, 6.006, 17.652], [3.218, 2.341, 17.537], [2.046, 2.574, 21.504], [6.077, 7.838, 18.832], [2.093, 4.319, 23.461], [3.952, 4.206, 13.435], [3.461, 0.822, 21.987], [8.707, 4.324, 22.001], [10.153, 0.823, 23.521], [9.822, 2.576, 21.709], [0.798, 9.569, 23.094], [8.514, 0.678, 19.866], [8.71, 0.823, 21.998], [2.093, 0.82, 23.458], [4.662, 5.537, 15.188], [9.79, 1.202, 18.402], [2.043, 6.078, 21.508], [10.15, 7.82, 23.525], [7.295, 2.578, 21.515], [6.357, 6.701, 14.097], [8.751, 9.483, 12.688], [9.028, 2.446, 14.072], [0.626, 2.365, 15.148], [7.3, 3.084, 15.522], [8.148, 9.709, 17.577], [6.405, 8.458, 15.773], [3.077, 0.793, 11.375], [5.303, 0.574, 13.954], [3.193, 5.749, 17.439], [1.689, 6.157, 15.61], [6.533, 0.577, 15.98], [8.421, 2.765, 17.875], [4.603, 7.779, 17.036], [4.916, 2.918, 14.822], [3.723, 0.212, 15.607]]}, "structure_after_r2SCAN": {"cell_angstrom": [10.5, 10.5, 29.0], "elements": "O O O O Si O O Si Si Si O O Si O O O O Si Si O O O O O Si Si O Si O O O O O Si Si Si O Si Si Si Si O O O O O O Si O O O O O O O O O O Si Si Si O O Si O O Si O O O Si O O O O O Hf O O Hf O O O O Hf O O O O O O O Hf O Hf O Hf O O Hf O O Hf Hf Hf Hf O Hf Hf O O Hf O O Hf O O O O O O Hf Hf O Hf O O O O O Hf Hf Hf O O Hf O Hf O O Hf O O O Ca Ca O Ca Ca O O Ca Ca O Ca O O Ca O O", "tags": "1011010000011000100100010110010101111111100011011001010111101110100100012111122221221221111122111222111211122112121221212111211212122222122112221111111111111111", "positions_angstrom": [[2.799, 7.226, 10.292], [8.428, 9.501, 7.621], [1.181, 2.71, 9.854], [1.069, -0.046, 14.274], [6.46, 1.243, 6.145], [7.772, 7.425, 12.371], [7.334, 5.438, 5.862], [0.918, 10.482, 6.659], [5.293, 10.36, 8.389], [8.407, 6.592, 6.32], [3.147, 2.494, 6.228], [0.167, 3.46, 12.288], [6.952, 7.175, 11.032], [2.041, 4.934, 6.198], [6.105, 4.55, 8.111], [6.341, 0.931, 7.737], [5.088, 10.442, 9.99], [0.314, 2.493, 8.472], [7.405, 8.448, 8.317], [1.632, 10.221, 10.271], [0.814, 1.424, 7.381], [8.409, 8.034, 5.49], [5.873, 8.886, 7.928], [4.39, 5.262, 10.191], [0.693, 5.272, 7.066], [6.134, 0.576, 11.139], [8.06, 3.452, 11.63], [3.574, 0.929, 6.273], [9.287, 2.164, 8.865], [5.816, 3.274, 10.177], [3.861, 0.274, 7.749], [5.167, 1.582, 11.937], [2.281, 0.068, 5.761], [0.573, 9.413, 9.475], [2.57, 9.769, 14.324], [8.993, 5.872, 15.757], [3.474, 5.961, 12.597], [1.356, 6.629, 9.832], [8.93, 1.052, 10.024], [9.226, 2.693, 12.438], [7.364, 9.585, 15.809], [7.872, 6.982, 7.812], [10.147, 10.115, 5.71], [5.003, 0.852, 5.475], [6.728, 10.106, 12.265], [0.323, 7.871, 10.026], [0.218, 3.897, 7.73], [6.696, 4.214, 11.235], [8.649, 9.517, 14.798], [9.927, 5.966, 6.295], [1.153, 6.205, 8.293], [5.335, 7.375, 11.357], [7.592, 0.254, 5.484], [2.095, 8.327, 15.006], [3.555, 4.084, 8.238], [7.346, 1.001, 10.146], [10.25, 0.611, 16.3], [7.13, 5.626, 10.537], [1.316, 3.726, 11.155], [6.264, 4.364, 6.48], [3.973, 6.492, 11.15], [9.594, 10.101, 9.775], [1.117, 5.276, 10.722], [4.898, 4.13, 9.152], [9.452, 1.311, 11.571], [6.743, 2.852, 6.03], [3.355, 4.049, 6.613], [2.707, 3.278, 11.869], [0.94, 9.397, 7.863], [4.732, 4.597, 5.924], [8.635, 9.6, 6.012], [7.43, 8.284, 9.927], [4.434, 9.45, 21.381], [5.567, 2.797, 17.151], [7.846, 5.334, 14.81], [3.354, 9.855, 12.94], [9.666, 4.361, 17.999], [7.203, 0.704, 23.14], [1.905, 9.448, 21.174], [0.663, 2.45, 22.763], [7.203, 7.706, 23.152], [0.92, 8.877, 17.505], [7.203, 4.199, 23.146], [4.76, 4.204, 23.189], [4.612, 0.812, 17.013], [4.76, 7.698, 23.192], [4.438, 2.452, 21.376], [8.288, 7.783, 19.608], [10.124, 4.656, 15.981], [9.941, 7.163, 15.445], [2.963, 4.077, 19.521], [2.464, 3.935, 14.827], [5.908, 2.451, 22.769], [9.682, 9.45, 21.383], [4.0, 3.943, 16.276], [5.915, 4.548, 18.964], [6.732, 2.711, 18.889], [4.761, 0.703, 23.192], [7.154, 5.959, 21.191], [5.907, 9.45, 22.772], [0.798, 0.571, 19.097], [2.969, 7.682, 19.496], [0.123, 9.191, 15.71], [0.658, 5.951, 22.765], [2.084, 2.254, 19.047], [2.197, 9.498, 18.912], [0.353, 2.778, 18.09], [3.32, 7.7, 21.66], [5.902, 5.951, 22.772], [0.425, 5.688, 18.638], [8.391, 4.275, 19.554], [8.567, 7.702, 21.674], [5.87, 4.509, 12.592], [7.153, 9.452, 21.187], [7.117, 6.146, 19.05], [4.437, 5.952, 21.372], [10.015, 4.204, 23.194], [5.937, 0.687, 18.648], [1.956, 7.704, 23.138], [3.792, 9.587, 17.694], [9.683, 5.954, 21.379], [2.276, 5.872, 19.015], [7.058, 9.405, 19.077], [3.259, 0.739, 19.565], [3.323, 4.202, 21.657], [8.306, 5.871, 17.312], [3.042, 2.213, 17.229], [1.91, 2.453, 21.174], [5.97, 7.714, 18.517], [1.956, 4.197, 23.132], [3.999, 4.079, 13.314], [3.325, 0.701, 21.658], [8.571, 4.203, 21.672], [10.016, 0.702, 23.192], [9.686, 2.454, 21.38], [0.662, 9.448, 22.764], [8.365, 0.583, 19.566], [8.573, 0.702, 21.669], [1.956, 0.698, 23.128], [4.718, 5.381, 15.076], [9.638, 1.032, 18.069], [1.907, 5.957, 21.179], [10.014, 7.699, 23.196], [7.158, 2.456, 21.185], [6.287, 6.628, 13.924], [8.773, 9.407, 12.486], [8.985, 2.406, 13.98], [0.615, 2.287, 14.995], [7.17, 3.02, 15.29], [8.087, 9.642, 17.318], [6.316, 8.369, 15.542], [3.092, 0.841, 11.226], [5.221, 0.406, 13.809], [3.03, 5.663, 17.147], [1.597, 6.053, 15.227], [6.421, 0.463, 15.772], [8.283, 2.615, 17.547], [4.479, 7.64, 16.756], [4.82, 2.764, 14.67], [3.562, 0.101, 15.351]]}, "run_times": ["melt and quench of 2 cells with the learned potential PET-MAD, 64 runs (160 atoms): 2,224 to 5,007 s each on 4 vCPUs (AMD EPYC, Intel Xeon).", "r²SCAN relaxation, 128 runs (160 atoms): 94 to 841 s each on 16 vCPUs (AMD EPYC, Intel Xeon).", "HSE06 single point, 4 runs (160 atoms): 440 to 697 s each on 16 vCPUs (AMD EPYC, Intel Xeon)."]}